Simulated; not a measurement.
{"formula": "BaCoRuO6", "space_group": "P312", "property": "a calculation that gave no result", "of": {"calculation": "the phonons' Boltzmann equation", "settings": {"functional": "r2SCAN+U", "temperature": 300, "grain": 100}}, "method": {"name": "the phonons' Boltzmann equation, for the crystal as relaxed in r²SCAN+U (U = 2.3 eV on Co)", "program": "dft"}, "notes": ["The remaining notes are on the crystal's structure and ground state.", "r²SCAN+U can choose the wrong magnetic order, or give one to a crystal that really has none."], "caution": "The crystal's structure or ground state is in some doubt; see the notes after the results.", "structure": {"cell": {"a": 5.057, "c": 5.642}, "sites": [["Ba", "1a", 0, 0, 0], ["Co", "1d", "1/3", "2/3", 0.5], ["Ru", "1f", "2/3", "1/3", 0.5], ["O", "6l", 0.0024, 0.3978, 0.6873]], "relaxed_in": "r²SCAN+U (U = 2.3 eV on Co)", "starting_structure": "a calculated one from the Alexandria database"}, "ground_state": {"method": "r²SCAN+U", "program": "dft", "energy_above_hull_meV_per_atom": 45, "magnetic_order": "antiferromagnetic"}, "notes_on_the_results": {"notes": ["The conductivity isn't settled, since in 1 of the first 2 pairs of displaced supercells the electrons settled with other magnetic moments than the crystal's at rest.", "The remaining notes are on the crystal's structure and ground state.", "The crystal has moments on Ru, which has no U, and in our tests on such compounds the gap in r²SCAN+U was typically a third of HSE06's.", "The ground state leaves out spin–orbit coupling, which is strong on Ru, and can change or remove the moments, and with them the order and any gap."]}, "run_times": {"this_calculation": ["Drawing of randomly displaced supercells: 2 s on 4 vCPUs (AMD EPYC).", "r²SCAN+U single point, 4 runs (spin-polarised): from 48 s (54 atoms, 18 k-points) to 4.5 min (90 atoms, 12 k-points) on 16 vCPUs, summing to 9.1 min.", "Together these used 2.4 vCPU-hours."]}}